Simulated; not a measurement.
{"fragment": "Hacac", "formula": "C5H8O2", "abbreviations": {"Hacac": "acetylacetone (enol), C5H8O2"}, "face": "Ir(100)", "about": "Part of a network of reactions for the thermal atomic layer deposition of Ir on itself. The slab was cut from the crystal at rev-vdW-DF2's lattice (a = 3.859 Å), and is 7.7 Å thick, with its lowest 60% of atoms held. In rev-vdW-DF2 its surface energy is 22% above that of the lowest face that was tried, (111). In rev-vdW-DF2's tests of this slab with Cl, CO and an adatom, a finer k-mesh than the energies' moved an energy of adsorption by up to 0.009 eV (0.5%), a wider cell (where the site was the same) by 0.02 eV (0.9%), and more held layers by 0.06 eV (3.3%), where the percentages are of those energies' mean size. This face is as it was cut. A real clean Ir(100) takes on a denser, nearly hexagonal top layer, which many adsorbates undo, and which wasn't calculated.", "method": "Plane-wave PAW DFT. rev-vdW-DF2 made the structures and vibrations, from starts that learned potentials proposed, and r²SCAN+rVV10, optB88-vdW and RPBE are single points on those structures. optB88-vdW is close kin to rev-vdW-DF2, so their agreement shows little, and RPBE has no dispersion, so it binds large fragments too weakly. A star marks what is adsorbed. Each fragment is alone in its cell on a clean face, where a film that grows is crowded and rough. Energies are electronic, with no zero-point energy unless they say so. The slab is Ir80, with its lowest 48 atoms held, in a cell of 1.19 nm² by 25 Å, with a dipole correction. Its k-mesh is 2×2 shifted for structures and 3×3 shifted for energies, which are extrapolated from a Gaussian smearing of 0.2 eV. Each energy had a search for lower electronic states. rev-vdW-DF2's also tested for a magnet, and the other methods have spin only where it found one. Free molecules and solids were relaxed in rev-vdW-DF2 too, in cells and meshes of their own, and each method has one cutoff for them and the slab. Atoms count as bonded within 1.22 times the sum of their covalent radii plus 0.1 Å, and hollows of different stacking aren't told apart. Wavenumbers are with the slab held still, so by the reduced mass the stretch of a bond to one of its atoms is too low, by up to about half where that atom is much the lighter.", "search": "The learned potential PET-MAD relaxed 112 starts, which were made by docking it at random sites. It then tried 96 changes to the lowest. Another learned potential relaxed 144 more starts. DFT relaxed 2 of the proposed structures.", "known_errors": ["Against 9 binding energies of H, O and small molecules on Ru, Rh and Ir, derived from measurements, the mean absolute error was 0.33 eV (29% of the mean size) in rev-vdW-DF2, 0.49 (43%) in r²SCAN+rVV10, 0.33 (29%) in optB88-vdW and 0.29 (25%) in RPBE. In rev-vdW-DF2, all of them were too strong. RPBE's error is mostly that of NH₃ and two alkanes, which it binds too weakly or not at all. In rev-vdW-DF2, 7 differences between them of over 0.2 eV (0.61 on average) were 25% off, and 100% had the right sign. So rev-vdW-DF2 missed our pass mark (0.2 eV and 25%, with differences under 50% off and 85% right in sign). Trends between faces are barely tested. No measured case had a halogen, a precursor or a large ligand, or was on Mo or a compound.", "A random 75 early fragments were searched again, about three times as hard and from another seed. In rev-vdW-DF2 that found a state over 0.1 eV lower (3% of a mean formation energy) in 6 of them, by at most 0.8 eV. The larger ones among them had had about 50 to 65 starts on PET-MAD, where later ones have 112."], "first_starts_that_became_something_else_on_PET-MAD": {"CH3C(O)CC(CH3)OH* + H*": 3}, "adsorption_energy_eV": {"reaction": "Hacac(g) → Hacac*", "rev-vdW-DF2": -2.25, "r²SCAN+rVV10": -2.75, "optB88-vdW": -2.19, "RPBE": -0.37, "range": "2.38 eV, 126% of their mean size (0.56 eV without RPBE)", "signs": "agree"}, "formation_energy_eV": {"reaction": "5 CH4(g) + 2 H2O(g) → Hacac* + 8 H2(g)", "rev-vdW-DF2": 3.05, "r²SCAN+rVV10": 3.28, "optB88-vdW": 3.04, "RPBE": 5.74, "range": "2.70 eV, 71% of their mean size (0.24 eV without RPBE)", "signs": "agree"}, "desorption": {"about": "Whole, by detailed balance with an ideal gas, assuming that every collision sticks with no barrier, on 15 sites a nm². It may react sooner. The adsorbate's atoms vibrate harmonically on a rigid slab, with imaginary modes and those under 50 cm⁻¹ raised to that, which understates the entropy of what is loosely bound.", "°C": [200, 300, 400], "rev-vdW-DF2_zero_point_change_on_adsorbing_eV": -0.0, "free_energy_of_adsorption_at_10_Pa_eV": {"rev-vdW-DF2": [-0.71, -0.38, -0.06], "r²SCAN+rVV10": [-1.2, -0.88, -0.56], "optB88-vdW": [-0.64, -0.32, 0.0]}, "log10_rate_constant_per_s": {"rev-vdW-DF2": [-3.6, 0.5, 3.4], "r²SCAN+rVV10": [-8.9, -3.9, -0.3], "optB88-vdW": [-2.9, 1.1, 3.9], "range": [6.0, 5.0, 4.2]}, "unbound_at_this_structure_or_too_weakly_bound_for_a_rate_in": ["RPBE"]}, "in_rev-vdW-DF2": {"bonded": "C to 1 Ir (×2); O to 1 Ir (×2); C to 2 Ir", "bonds_to_the_slab_Å": {"C5–Ir(s)": [2.15], "O6–Ir(s)": [2.08], "C7–Ir(s)": [2.35, 2.49], "C9–Ir(s)": [2.1], "O14–Ir(s)": [2.17]}, "own_bonds_Å": {"C1–C5": 1.51, "C5–O6": 1.39, "C5–C7": 1.47, "C7–C9": 1.47, "C9–C10": 1.51, "C9–O14": 1.45}, "bader_charge_e": -0.44, "bader_charges_e": {"C1": 0.04, "C5": 0.44, "O6": -1.0, "C7": -0.12, "C9": 0.33, "C10": 0.04, "O14": -1.01}, "work_function_eV": {"clean": 5.81, "with_it": 4.9}, "d_band_centre_of_the_bonded_atoms_when_clean_eV": -2.02, "largest_move_of_a_slab_atom_Å": 0.12, "wavenumbers_cm-1": "80 127 138 182 212 245 249 258 293 323 374 398 419 461 543 578 666 751 807 876 920 975 1002 1015 1025 1046 1133 1176 1190 1344 1346 1351 1407 1411 1417 1420 1484 2252 2909 2917 2969 2984 3030 3031 3079", "poses_and_their_eV_above_it_on_the_structures_mesh": [["C to 1 Ir (×2); O to 1 Ir (×2); C to 2 Ir", 0.0], ["C to 1 Ir (×3); O to 2 Ir; O to 1 Ir", 0.51]], "structure_Å": "C1 0.00 0.00 3.02; H2 -1.10 0.07 3.02; H3 0.36 -0.20 4.04; H4 0.42 0.97 2.69; C5 0.48 -1.10 2.10; O6 1.87 -1.19 2.06; C7 -0.26 -2.36 2.06; H8 -1.27 -2.33 2.47; C9 0.36 -3.69 2.07; C10 -0.15 -4.72 3.04; H11 -1.24 -4.79 3.00; H12 0.27 -5.71 2.79; H13 0.17 -4.46 4.07; O14 1.81 -3.65 2.11; H15 2.04 -2.63 2.24; Ir(s) -0.33 -1.05 0.11; Ir(s) 2.46 -1.05 0.07; Ir(s) -0.31 -3.87 0.08; Ir(s) 2.47 -3.89 0.06"}, "run_times": ["a search for a fragment's poses with the learned potential PET-MAD (95 atoms): 1,006 s on 16 vCPUs (AMD EPYC).", "relaxations with a learned potential, and not DFT (95 atoms): 17 s on one shared H100.", "rev-vdW-DF2 relaxation of a slab, 3 runs (80 to 95 atoms): 58 to 182 s each on 16 vCPUs (AMD EPYC, Intel Xeon).", "rev-vdW-DF2 single point on a slab, with a search for lower electronic states, 3 runs (80 to 95 atoms): 29 to 926 s each on 16 vCPUs (AMD EPYC, Intel Xeon).", "r²SCAN+rVV10 single point on a slab, with a search for lower electronic states, 2 runs (80 to 95 atoms): 193 to 251 s each on 16 vCPUs (AMD EPYC).", "optB88-vdW single point on a slab, with a search for lower electronic states, 2 runs (80 to 95 atoms): 49 to 116 s each on 16 vCPUs (AMD EPYC, Intel Xeon).", "RPBE single point on a slab, with a search for lower electronic states, 2 runs (80 to 95 atoms): 56 to 121 s each on 16 vCPUs (AMD EPYC).", "rev-vdW-DF2 force constants of an adsorbate by finite differences in the DFT code, 3 runs (95 atoms): 880 to 1,780 s each on 16 vCPUs (AMD EPYC, Intel Xeon)."]}